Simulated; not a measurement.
{"formula": "MgPt2", "space_group": "I4_1/amd", "property": "Bader charges", "method": {"name": "r²SCAN, with Bader's analysis of the density", "program": "our DFT code", "known_error": "In our tests on over 100 crystals, our DFT code's and VASP's mean charges of an element differed by 0.01 e in the median, and by about 0.3 e at most, in perchlorates, where our DFT code's match a calculation with all the electrons."}, "notes": ["Sites are numbered by element in the order of the structure's list, and are given only where an element's atoms differ by 0.05 e or more.", "A Bader charge is not an oxidation state: in a salt it's usually smaller, and in an alloy it also counts how the atoms share the space.", "Our own script averages the atoms' charges, and gives any maximum of the density on a bond between two like atoms of a non-metal or metalloid to those atoms.", "Electrons between the atoms, as in an electride, count as an atom's unless the density has a maximum there.", "The values leave out spin–orbit coupling."], "structure": {"origin_choice": 2, "cell": {"a": 3.914, "c": 24.065}, "sites": [["Mg", "8e", 0, 0.25, 0.2959], ["Pt", "8e", 0, 0.25, 0.1234], ["Pt", "8e", 0, 0.25, 0.7907]], "relaxed_in": "r²SCAN", "starting_structure": "a calculated one from the Alexandria database"}, "values": {"mean_charges_e": {"Mg": 1.64, "Pt": -0.82}, "charges_of_unlike_sites_e": {"Pt1": -0.62, "Pt2": -1.02}, "mean_basin_volumes_Å3": {"Mg": 5.1, "Pt": 20.5}}, "ground_state": {"method": "r²SCAN", "program": "our DFT code", "energy_above_hull_meV_per_atom": 0, "magnetic_order": "none"}, "run_times": {"this_property": ["Our DFT code, r²SCAN single point with Bader charges (12 atoms, 484 k-points): 32 s on 4 vCPUs (AMD EPYC)."]}}